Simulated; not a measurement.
{"formula": "Ba2SbO2SBr", "space_group": "P2_1/m", "property": "band gap", "method": {"name": "HSE06, without phonons or spin–orbit coupling, but for the values that name the coupling", "program": "dft", "known_error": "In our tests on 150 semiconductors to which it gave 1 to 4 eV, HSE06 missed the measured gap by 0.3 eV on average, and was up to about 1 eV too narrow in ionic ones."}, "notes": ["HSE06's band edges were sought on its k-mesh, at points where the ground state's bands lie at or near their edges, and where its own levels pointed to a narrower gap. So a place that symmetry doesn't fix is usually taken from those bands, and is only rough.", "The change that spin–orbit coupling makes to the gap is from HSE06 made self-consistent with it.", "Coordinates of k are in the reciprocal axes of the conventional cell."], "values": {"band_gap_eV": 3.59, "gap_type": "indirect", "valence_top_at": "zone-boundary point k = (0, 0, 0.5)", "conduction_bottom_at": "Γ", "least_direct_gap_eV": 3.9, "least_direct_gap_at": "near k = (0.11, 0, −0.22)", "band_gap_with_spin_orbit_eV": 3.58, "least_direct_gap_with_spin_orbit_eV": 3.89}, "structure": {"cell": {"a": 7.712, "b": 5.961, "c": 7.825, "beta": 92.65}, "sites": [["Ba", "2e", 0.0778, 0.25, 0.3276], ["Ba", "2e", 0.3224, 0.25, 0.8232], ["Sb", "2e", 0.6385, 0.25, 0.4753], ["O", "4f", 0.2016, 0.5103, 0.5769], ["S", "2e", 0.478, 0.25, 0.1995], ["Br", "2e", 0.8896, 0.25, 0.8948]], "relaxed_in": "r²SCAN+rVV10", "starting_structure": "a calculated one from the Open Quantum Materials Database"}, "ground_state": {"method": "r²SCAN+rVV10", "program": "dft", "energy_above_hull_meV_per_atom": 11, "band_gap_eV": 3.0, "band_gap_with_spin_orbit_eV": 2.99, "magnetic_order": "none"}, "run_times": {"this_property": ["HSE06 single point with band energies, 2 runs (14 atoms): 14 s (36 k-points, bands at 8 k-points) and 26 s (12 k-points, bands at 3 k-points) on 16 vCPUs.", "HSE06+SOC single point with band energies (14 atoms, 12 k-points, bands at 3 k-points): 2.2 min on 16 vCPUs (Intel Xeon).", "Together these used 47 vCPU-minutes."]}}